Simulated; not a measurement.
{"material": "amorphous Al₃₈Hf₃₇Si₂₅ oxide", "family": "amorphous high-κ oxides", "design": {"base": "Hf", "second": "Si", "second_percent": 25, "third": "Al", "third_percent": 38, "fourth": null, "fourth_percent": 0, "nitrogen": 0}, "nominal_atomic_percent": {"Al": 13.52, "Hf": 13.17, "O": 64.41, "Si": 8.9}, "method": "One cell of this glass, which learned potentials quenched from the melt and DFT then relaxed. One cell's values scatter about the glass's. Springs kept the hot anions from pairing. So fast a quench leaves more disorder than a real glass has, and the composition may really crystallise or unmix. VASP then calculated the cells in r²SCAN+rVV10 at one k-point, without spin. A cell counts as relaxed if no force is over 0.15 eV/Å. A learned potential proposes how the ions follow a strain or a field, and directions in which it slides are pinned. That can leave one cell's modulus a fifth too high. The moduli are Voigt's averages, an upper bound. Neighbours are counted within 1.32 times the cation's usual distance to its three nearest anions, and their means are over the cations. The mean bond length averages each kind of bond's median. The formation energy is from the elements' crystals and molecules, whose runs had their own cutoff and k-meshes, with no correction. The electrons' responses are plain r²SCAN's. The spectrum is of independent electrons on a finer mesh, with the empty bands raised by HSE06's shift. Tauc's line is fitted where α is 30,000 to 200,000 per cm, and no gap is given where it ends well below the cells' lowest transitions. The index is at 633 nm, from ε∞ in a finite field, with that spectrum's dispersion.", "check_against_measurements": {"summary": "Against measurements on dense films and bulk glasses of oxides and oxynitrides, this method's mean error, and its root-mean-square error in a change, were: density 1% low and 5% (45 cases); Young's modulus 18% low and 21% (29 cases); index 1% high and 3% (34 cases); dielectric constant κ 3% low and 37% (76 cases); Tauc gap 13% low and 23% (31 cases, and 1 with no value). Over amorphous materials of all sorts, they were 1% high and 2% for 50 bond lengths, and 1% high and 13% for 53 coordination numbers. No formation energy or thermal conductivity was compared.", "properties": {"density": {"bar": "met", "least_change_taken_as_resolved": "12%"}, "Young's modulus": {"bar": "missed, with an error in a change of 21% (23% among films), against a bar of 11% and 64% for predicting no change", "least_change_taken_as_resolved": "26%"}, "refractive index": {"bar": "missed, with an error in a change of 4.1% among films, against a bar of 3.5% and 19% for predicting no change", "least_change_taken_as_resolved": "7%"}, "dielectric constant κ": {"bar": "missed, with an error in a change of 37% (45% among films), against a bar of 15% and 90% for predicting no change", "least_change_taken_as_resolved": "57%"}, "Tauc gap": {"bar": "missed, with an error in a change of 23%, against a bar of 9% and 39% for predicting no change", "least_change_taken_as_resolved": "26%"}, "mean bond length": {"bar": "missed, with an error in a change of 2.7% among films, against a bar of 2% and 22% for predicting no change", "least_change_taken_as_resolved": "4%"}, "mean coordination number": {"bar": "missed, with an error in a change of 13% (15% among films), against a bar of 10% and 69% for predicting no change", "least_change_taken_as_resolved": "17%"}}}, "atoms_in_the_cell": {"Al": 14, "Hf": 13, "O": 65, "Si": 9}, "density_g_per_cm3": 5.342, "youngs_modulus_gpa": 110.922, "mean_coordination": 5.0, "mean_bond_length_angstrom": 1.904, "formation_energy_ev_per_atom": -3.315, "bulk_modulus_gpa": 84.214, "shear_modulus_gpa": 43.313, "failures": [], "structure_from_the_learned_potential": {"cubic_cell_side_angstrom": 10.766, "positions_angstrom": {"Al": [[5.123, 5.339, 2.297], [0.633, 1.225, 9.765], [6.6, 0.499, 5.416], [9.296, 7.05, 5.518], [3.856, 8.99, 8.363], [3.413, 6.352, 9.398], [4.184, 0.777, 10.116], [2.204, 3.229, 8.518], [9.778, 3.693, 10.283], [0.571, 4.262, 2.172], [2.494, 5.922, 3.502], [4.128, 3.601, 4.916], [8.3, 4.907, 2.084], [0.122, 0.99, 7.081]], "Hf": [[2.839, 8.953, 4.821], [6.802, 2.384, 3.29], [10.591, 7.674, 2.586], [3.324, 0.752, 6.832], [8.816, 10.292, 3.616], [5.953, 2.527, 7.617], [6.23, 2.984, 0.13], [4.377, 0.234, 2.426], [0.822, 10.321, 1.751], [1.403, 1.578, 4.145], [6.707, 4.99, 5.128], [0.701, 4.203, 5.524], [6.188, 8.111, 4.391]], "O": [[8.542, 9.561, 8.071], [9.864, 4.335, 1.214], [4.267, 10.365, 0.626], [3.128, 9.359, 6.81], [8.137, 0.02, 10.278], [2.052, 3.819, 1.439], [10.185, 5.591, 5.215], [1.459, 8.822, 3.245], [3.098, 2.257, 10.346], [6.716, 5.873, 1.504], [0.572, 3.02, 9.753], [4.757, 7.786, 5.769], [0.927, 8.34, 0.775], [5.506, 8.651, 8.704], [3.644, 10.698, 8.732], [4.612, 5.102, 5.898], [0.863, 5.924, 2.779], [10.674, 0.37, 3.486], [8.478, 2.452, 10.541], [7.47, 4.394, 6.981], [7.162, 7.936, 10.731], [10.627, 10.108, 6.626], [2.085, 10.765, 5.241], [9.606, 8.275, 4.222], [0.232, 2.167, 5.814], [7.584, 1.284, 7.742], [9.737, 9.436, 1.927], [1.499, 10.494, 10.437], [5.205, 3.884, 3.455], [9.965, 0.933, 8.64], [7.364, 3.477, 1.656], [9.888, 7.555, 7.021], [2.394, 0.748, 2.499], [3.193, 2.122, 5.143], [8.902, 6.692, 1.844], [2.783, 4.707, 9.739], [5.335, 0.664, 6.642], [7.992, 4.314, 3.788], [4.953, 6.547, 10.121], [3.432, 6.638, 7.691], [8.148, 0.878, 2.078], [6.413, 4.013, 9.131], [1.498, 4.231, 7.276], [7.077, 6.531, 8.529], [0.4, 3.245, 3.558], [0.189, 8.821, 8.963], [7.324, 9.68, 5.046], [4.643, 4.149, 0.781], [10.433, 1.014, 0.634], [3.88, 2.663, 7.749], [3.626, 6.192, 2.289], [7.546, 6.849, 5.434], [5.669, 1.581, 9.597], [4.414, 9.287, 3.646], [8.032, 1.264, 4.593], [5.52, 1.743, 1.63], [5.636, 0.815, 3.932], [1.583, 1.41, 8.061], [5.811, 6.269, 3.757], [7.1, 8.504, 2.566], [8.971, 4.808, 9.248], [2.689, 8.104, 9.566], [5.94, 2.962, 5.55], [2.582, 6.868, 5.091], [2.517, 4.444, 4.465]], "Si": [[6.16, 7.447, 9.52], [8.412, 0.275, 8.689], [3.848, 6.509, 6.17], [10.012, 8.991, 7.632], [3.131, 3.742, 0.296], [7.589, 5.015, 8.478], [1.328, 8.876, 10.067], [7.412, 7.382, 1.441], [8.778, 1.049, 0.589]]}}, "structure_relaxed_by_dft": {"cubic_cell_side_angstrom": 10.745, "positions_angstrom": {"Al": [[5.108, 5.334, 2.288], [0.644, 1.222, 9.743], [6.609, 0.509, 5.432], [9.262, 7.049, 5.499], [3.842, 8.969, 8.35], [3.402, 6.336, 9.399], [4.194, 0.76, 10.103], [2.198, 3.235, 8.49], [9.765, 3.692, 10.251], [0.558, 4.25, 2.163], [2.48, 5.895, 3.499], [4.129, 3.58, 4.897], [8.286, 4.901, 2.079], [0.123, 0.976, 7.057]], "Hf": [[2.81, 8.931, 4.816], [6.818, 2.375, 3.287], [10.573, 7.66, 2.58], [3.306, 0.744, 6.823], [8.822, 10.279, 3.632], [5.931, 2.534, 7.604], [6.225, 2.971, 0.138], [4.389, 0.224, 2.424], [0.835, 10.301, 1.755], [1.424, 1.599, 4.122], [6.682, 4.986, 5.108], [0.671, 4.202, 5.504], [6.164, 8.114, 4.393]], "O": [[8.512, 9.529, 8.06], [9.844, 4.341, 1.193], [4.284, 10.316, 0.628], [3.104, 9.331, 6.802], [8.115, 0.019, 10.261], [2.043, 3.785, 1.451], [10.144, 5.6, 5.156], [1.451, 8.801, 3.245], [3.108, 2.233, 10.336], [6.693, 5.863, 1.494], [0.577, 3.017, 9.724], [4.726, 7.757, 5.758], [0.912, 8.325, 0.781], [5.499, 8.655, 8.679], [3.631, 10.674, 8.72], [4.593, 5.08, 5.88], [0.86, 5.907, 2.762], [10.677, 0.379, 3.478], [8.47, 2.447, 10.508], [7.435, 4.383, 6.965], [7.166, 7.931, 10.703], [10.587, 10.076, 6.601], [2.067, 0.004, 5.237], [9.588, 8.276, 4.221], [0.25, 2.163, 5.807], [7.573, 1.281, 7.701], [9.721, 9.425, 1.932], [1.506, 10.475, 10.416], [5.199, 3.88, 3.439], [9.95, 0.918, 8.621], [7.366, 3.47, 1.646], [9.867, 7.519, 7.012], [2.407, 0.751, 2.484], [3.214, 2.098, 5.128], [8.874, 6.686, 1.856], [2.778, 4.689, 9.731], [5.318, 0.676, 6.635], [7.974, 4.309, 3.777], [4.95, 6.547, 10.105], [3.423, 6.616, 7.693], [8.143, 0.881, 2.083], [6.398, 4.02, 9.127], [1.495, 4.233, 7.244], [7.063, 6.532, 8.501], [0.362, 3.239, 3.548], [0.186, 8.808, 8.95], [7.32, 9.666, 5.051], [4.636, 4.137, 0.792], [10.423, 1.01, 0.636], [3.865, 2.678, 7.732], [3.609, 6.188, 2.286], [7.518, 6.846, 5.429], [5.663, 1.575, 9.563], [4.399, 9.273, 3.66], [8.043, 1.271, 4.606], [5.513, 1.736, 1.624], [5.66, 0.801, 3.926], [1.579, 1.406, 8.041], [5.792, 6.273, 3.743], [7.07, 8.501, 2.563], [8.961, 4.802, 9.209], [2.687, 8.084, 9.558], [5.94, 2.951, 5.52], [2.544, 6.835, 5.09], [2.504, 4.402, 4.442]], "Si": [[6.154, 7.45, 9.497], [8.387, 0.273, 8.667], [3.816, 6.481, 6.166], [9.982, 8.959, 7.622], [3.128, 3.719, 0.307], [7.567, 5.012, 8.456], [1.327, 8.858, 10.052], [7.391, 7.375, 1.441], [8.77, 1.046, 0.592]]}}, "run_times": ["melt and quench on the learned potential PET-MAD-S 1.6 (with VASP's single points, to correct its pressure), 6 runs (96 to 104 atoms): 4,236 to 12,791 s each on 4 vCPUs (AMD EPYC, Intel Xeon).", "r²SCAN+rVV10 relaxation in VASP, 6 runs (96 to 104 atoms): 194 to 612 s each on 16 vCPUs (AMD EPYC, Intel Xeon).", "r²SCAN response to a field in VASP, 4 runs (101 to 104 atoms): 1,368 to 1,709 s each on 16 vCPUs (AMD EPYC).", "r²SCAN+rVV10 force constants in VASP, 4 runs (101 to 104 atoms): 686 to 754 s each on 16 vCPUs (AMD EPYC).", "r²SCAN+rVV10 elastic constants in VASP, 6 runs (96 to 104 atoms): 592 to 1,403 s each on 16 vCPUs (AMD EPYC, Intel Xeon).", "HSE06 levels in VASP, 4 runs (101 to 104 atoms): 127 to 223 s each on 16 vCPUs (AMD EPYC, Intel Xeon).", "r²SCAN optical spectrum in VASP, 4 runs (101 to 104 atoms): 359 to 727 s each on 16 vCPUs (AMD EPYC, Intel Xeon)."]}